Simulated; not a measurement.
{"formula": "ErNiSn", "space_group": "Pnma", "property": "surface energy and work function", "of": {"face": "(1 0 0)", "termination": "Er, with NiSn at 1.28 Å beneath it as cut"}, "method": {"name": "r²SCAN on a slab", "program": "our DFT code", "known_error": "In our r²SCAN tests, work functions were 0.2 eV too low on average and up to 0.7 (37 faces of 16 crystals), and five elements' mean surface energies within 21% of measurement; compounds' are untested."}, "notes": ["The slab has no spin, so any moment that Ni would take up at the face is left out.", "The surface stress is rough: in our test on one face of a metal, it went from 0.8 to 1.9 N/m with the mesh and the thickness.", "The cut parts a slightly buckled plane of atoms, and a face that ends in the whole plane can have very different values.", "The cut breaks 17.9 Er–Ni (3.24 to 3.26 Å), 17.9 Er–Sn (3.08 to 3.16 Å), 6.0 Er–Er (3.59 Å) and 6.0 Ni–Sn (2.75 Å) bonds per nm², for the two new faces together.", "The slab is bare and stoichiometric. A learned potential (PET-OMat) chose its cut and starting positions, from which r²SCAN relaxed it. A reconstruction may have been missed, and no other thickness was tried.", "The values leave out spin–orbit coupling.", "The remaining notes are on the crystal's structure and ground state.", "Er is calculated as trivalent, with its 4f electrons held in the core, so their moment and levels are left out. Its PAW file is pslibrary's, regenerated with an added f projector that was set by agreement with VASP.", "The ground state's values with spin–orbit coupling are our DFT code's without it, plus the changes that VASP finds in r²SCAN, since our DFT code can't add it with our PAW files that hold 4f electrons in the core."], "caution": "The crystal's structure or ground state is in some doubt; see the notes after the results.", "values": {"surface_energy_J_per_m2": 1.42, "work_function_eV": 2.73, "tensile_surface_stress_averaged_over_directions_N_per_m": 1.2, "outer_atoms_move_out_from_slab_middle_A": {"Er": -0.28}}, "structure": {"cell": {"a": 7.029, "b": 4.426, "c": 7.588}, "sites": [["Er", "4c", -0.0134, 0.25, 0.2032], ["Ni", "4c", 0.2011, 0.25, 0.5842], ["Sn", "4c", 0.3092, 0.25, 0.9129]], "relaxed_in": "r²SCAN", "starting_structure": "a measured one from the Crystallography Open Database", "slab": {"atoms": 24, "thickness_A": 14.1, "surface_cell": {"a": 4.43, "b": 7.59, "gamma": 90.0}}}, "ground_state": {"method": "r²SCAN", "program": "our DFT code", "energy_above_hull_meV_per_atom": 0, "magnetic_order_without_4f_moments": "none"}, "notes_on_the_results": {"notes": ["The remaining notes are on the crystal's structure and ground state.", "Learned potentials relaxed some other structures of this formula and put them higher, and DFT didn't calculate them, so one may still be lower."]}, "run_times": {"this_property": ["The learned potential PET-OMat, first guess at the structure, which DFT may not use (12 atoms): 8 s on 4 vCPUs (Intel Xeon).", "The learned potential PET-OMat, screening and relaxations of candidate slabs, 3 runs (at most 112 atoms): from 38 s (1 face) to 3.9 min (13 faces) on 16 vCPUs, summing to 5.3 min.", "Our DFT code, r²SCAN relaxation in a fixed cell, 3 runs (24 atoms, cell with vacuum): from 35 s (45 k-points, 5 steps) to 42 s (54 k-points, 5 steps) on 16 vCPUs (AMD EPYC), summing to 2.0 min.", "Our DFT code, r²SCAN single point, 6 runs: from 17 s (12 atoms, 936 k-points) to 1.9 min (24 atoms, 104 k-points, cell with vacuum) on 16 vCPUs, summing to 4.0 min.", "Together these used 3.0 vCPU-hours.", "These runs were for 3 cuts of its faces together."]}}